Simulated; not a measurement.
{"formula": "PbSe", "space_group": "Fm-3m", "property": "a dopant's or impurity's charge states, levels and formation energy", "of": {"defect": "Si on Se's site"}, "series": ["Guests on Se's site in PbSe (Fm-3m)", "Si on Se's site in different crystals"], "results": {"r²SCAN+rVV10": {"method": {"name": "r²SCAN+rVV10 supercell at one k-point, searched from several starting structures in PBEsol, corrected for its size, and set against HSE06's band edges, with the energies of the states that are stable or nearly so from a larger supercell of 128 atoms at four k-points", "program": "VASP 6.6.1 for the supercells and the alignment of the band edges, and our DFT code for the host's permittivities, gap in HSE06 and competing phases, with our own scripts for the search, the relaxations and the size correction", "known_error": "As it's run here, against 16 measured levels of s and p elements on a site (12 in Si or Ge), this method was 0.09 eV off on average, or 7% of the gap (34% at worst), where guessing mid-gap is 31% off. That passed our mark. It gave no value for 2 more. For impurities of all sorts it missed our pass mark in Ge, since it lacked over a fifth of the levels and it often mistook the change from one guest to another: 29 levels were 24% of the gap off on average, and mostly too high. The tests of the method as it's run here weren't blind: the calculation, and our rules for which values count, were refined after results on those cases had been seen, though nothing was fitted to them. Formation energies were checked only for 8 interstitial 3d metals in Si, and were 0.43 eV (16%) from measured ones on average, and mostly too low.", "formation_energies": "They are VASP's, all lowered by 0.01 eV, which is our DFT code's difference from it on single points at a charge of −2, each with its own elements. That is because VASP's PAW files here are lighter."}, "values": {"host_band_gap_in_HSE06_eV": 0.72, "stable_charges": null, "transition_levels": [{"charges": "0/-2", "above_valence_band_eV": null, "below_conduction_band_eV": null}], "formation_energy_with_fermi_level_at_valence_band_top_eV": {"0": null, "-1": 2.54, "-2": 2.56}, "formation_energy_with_fermi_level_in_mid_gap_eV": 1.84, "growth_for_these_energies": {"favours_the_defect": "most", "chemical_potentials_from_elements_at_0_K_eV": {"Si": 0.0, "Se": -1.33}, "in_equilibrium_with": ["elemental Pb", "elemental Si"]}}, "bader_charges": {"method": "Bader's partition of r²SCAN+rVV10's density in our DFT code, on VASP's structures and spins, in units of e. They are usually much smaller than formal charges.", "by_the_cell's_charge": {"+4": {"guest": 0.91, "atom_that_it_replaces": -0.96, "nearest_neighbours": [{"element": "Se", "count": 3, "mean_charge": -0.95, "in_the_perfect_crystal": -0.96}]}, "−2": {"guest": -0.8, "atom_that_it_replaces": -0.96, "nearest_neighbours": [{"element": "Pb", "count": 6, "mean_charge": 0.76, "in_the_perfect_crystal": 0.96}]}}}, "second_code": {"method": "Our DFT code repeated the stable states in r²SCAN+rVV10 as single points on VASP's structures and spins, with its own PAW files and its own energies of the elements. It then searched each for a lower electronic state, with the spin free and the atoms held. The structures, the band edges, any change in a larger supercell and any hydrogen-like estimate are taken from the first calculation, so those aren't checked.", "formation_energy_from_the_elements_in_mid_gap": {"VASP_eV": 3.17, "dft_eV": 3.17, "difference_as_percent": -0.3}, "search_by_charge": {"+4": "It found no state more than 0.05 eV lower.", "−2": "It found no state more than 0.05 eV lower."}}}, "HSE06": {"method": {"name": "HSE06 supercell at one k-point, with the atoms relaxed from where r²SCAN+rVV10 left them after a search in PBEsol, and corrected for its size, with r²SCAN+rVV10's changes of energy in a larger supercell of 128 atoms at four k-points", "program": "Our DFT code, after the semilocal runs in VASP 6.6.1, with our own scripts for the search, the relaxations and the size correction", "known_error": "As it's run here, against 18 measured levels of s and p elements on a site (13 in Si or Ge), this method was 0.08 eV off on average, or 9% of the gap (36% at worst), and mostly too high, where guessing mid-gap is 32% off. That passed our mark. For impurities of all sorts it missed our pass mark in Ge, since it lacked over a fifth of the levels and it often mistook the change from one guest to another: 30 levels were 24% of the gap off on average, and mostly too high. The tests of the method as it's run here weren't blind: the calculation, and our rules for which values count, were refined after results on those cases had been seen, though nothing was fitted to them."}, "values": {"host_band_gap_eV": 0.72, "stable_charges": null, "transition_levels": [{"charges": "+4/-2", "above_valence_band_eV": null, "below_conduction_band_eV": null}]}}, "DD-RSH-CAM": {"method": {"name": "DD-RSH-CAM supercell at one k-point, with the atoms relaxed from where r²SCAN+rVV10 left them after a search in PBEsol, and corrected for its size, with r²SCAN+rVV10's changes of energy in a larger supercell of 128 atoms at four k-points", "program": "Our DFT code, after the semilocal runs in VASP 6.6.1, with our own scripts for the search, the relaxations and the size correction", "known_error": "As it's run here, against 16 measured levels of s and p elements on a site (13 in Si or Ge), this method was 0.10 eV off on average, or 10% of the gap (42% at worst), and mostly too high, where guessing mid-gap is 31% off. That passed our mark. It gave no value for 2 more. For impurities of all sorts it missed our pass mark in Ge, since it lacked over a fifth of the levels and it often mistook the change from one guest to another: 30 levels were 23% of the gap off on average, and mostly too high. The tests of the method as it's run here weren't blind: the calculation, and our rules for which values count, were refined after results on those cases had been seen, though nothing was fitted to them."}, "values": {"host_band_gap_eV": 0.54, "stable_charges": null, "transition_levels": [{"charges": "+4/-2", "above_valence_band_eV": null, "below_conduction_band_eV": null}]}}}, "agreement": "No functional gave this defect settled charges or levels, so there are none to compare.", "formation_energy_from_the_elements_in_mid_gap": {"about": "The guest comes from its element at 0 K, and any atom that it replaces returns to its own, so no compound limits their chemical potentials. The Fermi level is in the middle of HSE06's gap, and each method has its own lowest charge there. The elements have r²SCAN's structures and magnetic orders in each method, but for weak moments and moves worth under 0.05 eV, and any change that r²SCAN found in a larger supercell is added in each. Unless it's noted otherwise, the r²SCAN and rev-vdW-DF2 values are VASP's, shifted by our DFT code's difference from it on single points in r²SCAN. The HSE06 value comes from the same code and supercells as its levels, with no dispersion forces. The rev-vdW-DF2 value comes from single points in VASP on r²SCAN's structures and spins, at each charge within 0.5 eV of the lowest in r²SCAN. HSE06's and rev-vdW-DF2's formation energies haven't been checked against measurements.", "r²SCAN+rVV10": {"program": "VASP, shifted towards our DFT code", "charge": -2, "energy_eV": 3.17}, "HSE06": {"no_value": "It isn't settled in this method."}, "rev-vdW-DF2": {"program": "VASP, shifted towards our DFT code", "charge": -2, "energy_eV": 2.84}, "agreement": {"on_the_sign": "they agree", "spread_eV": 0.33, "spread_as_percent_of_the_mean_size": 11}}, "explaining_quantities": {"about": "These are for the first supercell, and the charges that came out stable, except those whose energy is only an estimate. Each functional relaxes from the last one's structure, and stops once it's predicted to gain under 8 meV more (16 in r²SCAN, after its first step), so distances may be a few hundredths of an Å off its own minimum, or still the last one's. One k-point can split bonds that should be equal, by as much as 6% for a soft centre in a narrow gap, and so a splitting of that size doesn't show a real distortion. A guest's move off its site may be false too. Orbitals are Kohn–Sham ones at the supercell's one k-point, which misses the band edges, and count from that functional's own valence-band top with no correction for the cell's charge, so they aren't transition levels. The nearest atoms needn't all be bonded.", "host_band_edges_on_r²SCAN+rVV10's_structure_with_the_mean_potentials_aligned": {"r²SCAN+rVV10": {"valence_band_top_eV": 0.0, "conduction_band_bottom_eV": 0.57}, "HSE06": {"valence_band_top_eV": -0.12, "conduction_band_bottom_eV": 0.6}}, "host_static_permittivity_in_r²SCAN_principal_values": [215.4, 215.4, 215.4], "r²SCAN+rVV10": {"moments_and_shares": "within VASP's atomic spheres", "nearest_atoms_of_the_replaced_atom_Å": {"Pb": [3.07, 3.07, 3.07, 3.07, 3.07, 3.07]}, "by_charge": {"+4": {"is_settled": false, "nearest_atoms_Å": {"Se": [2.4, 2.42, 2.43], "Pb": [2.96, 2.97, 3.07]}, "guest_off_its_site_Å": 2.53, "largest_move_of_a_host_atom_Å": 0.52, "the_cell's_moment_μB": 0, "highest_filled_orbital": {"eV": -0.45, "percent_on_the_guest": 0}, "lowest_empty_orbital": {"eV": 0.72, "percent_on_the_guest": 6}}, "-2": {"is_settled": false, "nearest_atoms_Å": {"Pb": [2.83, 2.83, 2.85, 2.85, 2.86, 2.86]}, "guest_off_its_site_Å": 0.0, "largest_move_of_a_host_atom_Å": 0.24, "the_cell's_moment_μB": 0, "highest_filled_orbital": {"eV": -0.04, "percent_on_the_guest": 10}, "lowest_empty_orbital": {"eV": 0.9, "percent_on_the_guest": 0}}}}, "HSE06": {"moments_and_shares": "Hirshfeld's and Voronoi's, in our DFT code", "nearest_atoms_of_the_replaced_atom_Å": {"Pb": [3.07, 3.07, 3.07, 3.07, 3.07, 3.07]}, "by_charge": {"+4": {"is_settled": false, "nearest_atoms_Å": {"Se": [2.39, 2.4, 2.41], "Pb": [2.98, 2.99, 3.09]}, "guest_off_its_site_Å": 2.56, "largest_move_of_a_host_atom_Å": 0.49, "the_cell's_moment_μB": 0, "highest_filled_orbital": {"eV": -0.49, "percent_on_the_guest": 0}, "lowest_empty_orbital": {"eV": 0.99, "percent_on_the_guest": 5}}, "-2": {"is_settled": false, "nearest_atoms_Å": {"Pb": [2.84, 2.85, 2.87, 2.87, 2.88, 2.88]}, "guest_off_its_site_Å": 0.01, "largest_move_of_a_host_atom_Å": 0.22, "the_cell's_moment_μB": 0, "highest_filled_orbital": {"eV": -0.05, "percent_on_the_guest": 17}, "lowest_empty_orbital": {"eV": 1.08, "percent_on_the_guest": 1}}}}, "DD-RSH-CAM": {"moments_and_shares": "Hirshfeld's and Voronoi's, in our DFT code", "nearest_atoms_of_the_replaced_atom_Å": {"Pb": [3.07, 3.07, 3.07, 3.07, 3.07, 3.07]}, "by_charge": {"+4": {"is_settled": false, "nearest_atoms_Å": {"Se": [2.39, 2.41, 2.42], "Pb": [2.98, 2.98, 3.08]}, "guest_off_its_site_Å": 2.55, "largest_move_of_a_host_atom_Å": 0.49, "the_cell's_moment_μB": 0, "highest_filled_orbital": {"eV": -0.53, "percent_on_the_guest": 0}, "lowest_empty_orbital": {"eV": 0.79, "percent_on_the_guest": 6}}, "-2": {"is_settled": false, "nearest_atoms_Å": {"Pb": [2.85, 2.85, 2.88, 2.88, 2.89, 2.89]}, "guest_off_its_site_Å": 0.01, "largest_move_of_a_host_atom_Å": 0.21, "the_cell's_moment_μB": 0, "highest_filled_orbital": {"eV": -0.1, "percent_on_the_guest": 16}, "lowest_empty_orbital": {"eV": 0.9, "percent_on_the_guest": 1}}}}}, "structure": {"host": {"relaxed_in": "r²SCAN+rVV10", "relaxed_by": "our DFT code", "cell": {"a": 6.141}, "sites": [["Pb", "4a", 0, 0, 0], ["Se", "4b", 0.5, 0.5, 0.5]], "starting_structure": "a measured one from the Crystallography Open Database"}, "defect_in_r²SCAN+rVV10": {"supercell_vectors_Å": [[9.211, 0.0, -9.211], [0.0, 9.211, -9.211], [9.211, 9.211, 0.0]], "the_16_nearest_atoms_from_the_guest_by_charge_Å": {"+4, not settled": [["Se", 1.53, -1.04, -1.53], ["Se", -1.21, 1.53, -1.43], ["Se", 1.43, 1.54, 1.22], ["Pb", -1.74, -1.65, -1.75], ["Pb", 1.78, -1.62, 1.74], ["Pb", -1.72, 1.84, 1.75], ["Pb", 1.88, 2.01, -1.85], ["Pb", 1.63, -4.41, -1.59], ["Se", 1.56, -4.52, 1.48], ["Se", -1.48, -4.54, -1.56], ["Se", -4.59, -1.36, -1.58], ["Se", 1.58, -1.35, 4.6], ["Se", -1.47, -1.41, -4.65], ["Se", 4.67, -1.4, 1.48], ["Pb", -1.52, -4.61, 1.56], ["Pb", 1.6, -1.38, -4.65]], "-2, not settled": [["Pb", -2.83, 0.0, 0.03], ["Pb", 0.03, 0.0, -2.83], ["Pb", 0.02, -2.85, 0.02], ["Pb", 0.02, 2.85, 0.02], ["Pb", 2.86, 0.0, 0.01], ["Pb", 0.01, 0.0, 2.86], ["Se", 3.07, -0.01, 3.07], ["Se", 3.07, 3.08, -0.03], ["Se", -0.03, 3.08, 3.07], ["Se", 3.07, -3.09, -0.03], ["Se", -0.03, -3.09, 3.08], ["Se", -3.09, 0.0, -3.09], ["Se", 0.01, 3.09, -3.1], ["Se", -3.11, 3.09, 0.01], ["Se", 0.01, -3.09, -3.11], ["Se", -3.11, -3.09, 0.01]]}}}, "notes": {"on all the methods": ["Charges from +4 to −2 were calculated, in a supercell of 54 atoms whose images lie 13.0 Å apart. There, at one mean-value k-point, away from Γ, VASP relaxed 53 defect structures with PBEsol, and then, with r²SCAN+rVV10, the best at each charge that the defect held. A relaxation stops, often at its first step in the second functional, once it is predicted to gain under 4 meV more in the first or 8 meV in the second (16 after its first step), and that gain is counted. One that runs out of steps may have up to 50 meV left. The size correction (after Kumagai and Oba) uses a static permittivity of over 200. Of the structures in PBEsol, 20 began from random distortions, at charges of +4, −1 and −2, and six of these came to no usable end. Where PBEsol left other forms near the best there, the lowest few were relaxed in r²SCAN+rVV10 too. Last, seven in PBEsol began from the best structure of a nearby charge. That stage found no clearly lower state that is counted.", "No charge more positive than +4 was calculated, though it may reach one, so a level may be missing, and the formation energy too high.", "At a charge of +4 it has moved so far that it is really an interstitial beside a vacancy.", "Only the nearest neighbours are listed, so longer bonds may be left out.", "Every value leaves out spin–orbit coupling, which in r²SCAN+rVV10 narrows the host's gap by 0.54 eV (95%).", "The host was relaxed with its symmetry kept. On a coarser k-mesh that both codes took, VASP's gap with the supercell's PAW files differs from our DFT code's in HSE06 by +0.020 eV (+2.7%), and in DD-RSH-CAM by +0.061 eV (+11.4%). The conduction-band bottom is set by our DFT code's gap, so depths below it from VASP's cells would change by as much against VASP's own.", "DD-RSH-CAM's share of exact exchange comes from the electronic permittivity in r²SCAN, and wasn't made self-consistent. Fitted to the screening in the random-phase approximation on r²SCAN's bands, its inverse range is 1.19 Å⁻¹.", "Spin–orbit coupling closes the host's gap in r²SCAN, or nearly does, and may invert its bands, so that gap's change may understate how far the edges move.", "The search can still miss a lower structure. In 91 settled defects of a random sample, twelve further random starting structures at each charge that they held lowered the least energy at some Fermi level by over 0.1 eV in 11, in r²SCAN's first supercell. The median of those falls was 0.4 eV (17% of the gap), and the largest 1.9 eV. Counting unstable charges too, 27 of 424 states fell by over 0.1 eV. This record's values include no such further random structures.", "To scale any error here, 0.1 eV is 14% of this crystal's gap in HSE06. The tests and other runs of ours that the methods' notes cite mostly used earlier builds of the programs."], "on r²SCAN+rVV10": ["Aligned by the mean electrostatic potential, HSE06's valence-band top lies 0.12 eV below r²SCAN+rVV10's, and its conduction-band bottom 0.03 eV above r²SCAN+rVV10's, whose gap is 0.57 eV with the supercell's settings. Unless it is said below, a deep level stays put while those edges move, so its depth changes by that edge's shift.", "With r²SCAN+rVV10, VASP also relaxed the states that are stable or nearly so in a larger supercell, of 128 atoms whose images lie 17.4 Å apart, and corrected them likewise. That changed their energies by +0.04 eV at +4, +0.48 eV at +2, +0.35 eV at +1, +0.22 eV at 0, +0.07 eV at −1 and −0.01 eV at −2. In that cell they and the perfect crystal were last relaxed with four k-points in place of one, which by itself changed their energies by up to 0.02 eV, except that a state with a trapped or a widely spread carrier kept one, and takes that change from a state without it. The results include those changes, while the structures are the first cell's. Any other charge takes the change of the nearest one that was repeated. Counting from the valence-band top, the first cell alone gave (+4/−2) unsettled at 0.25 eV.", "The level (0/−2) isn't given: a further hole may well be held like the one before it, but this method can't show how deeply.", "At a charge of −2, it has 6 Pb at 2.83 to 2.86 Å, where Se had 6 Pb at 3.07 Å. At a charge of +4, it has 3 Se at 2.40 to 2.43 Å and 3 Pb at 2.96 to 3.07 Å, where Se had 6 Pb at 3.07 Å (of which 3 Pb are now 5.10 to 5.14 Å away), and lies 2.5 Å off the site.", "These further numbers aren't settled. By r²SCAN+rVV10's own states, at +4, +2, +1, 0, −1 and −2, (0/−1) lies 0.42 eV inside the valence band, and (+4/−2) lies 0.24 eV above the valence-band top. A carrier in a wide orbital is counted from its band edge there, and moves with it from r²SCAN to HSE06. The energy of so spread a hole depends on the cell. At its one k-point, the perfect crystal's highest filled level lies 0.33 eV below the valence-band top.", "Whether a charge more positive than 0 is stable isn't known, since that turns on an energy that this method can't give.", "These numbers aren't settled, and are only for information. The charges that came out stable are +4 and −2. With the Fermi level at the valence-band top, the formation energy came out at 1.12 eV at a charge of +4, 2.73 eV at +1 and 2.54 eV or less at 0. A bound isn't a run's energy, but that of the next charge with a weakly bound carrier added. Counted from the valence-band top, the runs put the level (+4/−2) at 0.24 eV.", "The chemical potentials rest on energies at 0 K in r²SCAN+rVV10, by our DFT code, of the elements, the host and any competing phases, each relaxed within its symmetry and searched for lower magnetic states in small cells. Those phases were picked from lists of known and predicted crystals by earlier calculations and learned potentials' estimates, so one may have been missed. Unmeasured cells that seem to be only the host with a little of the guest weren't counted."], "on HSE06": ["Our DFT code then relaxed the perfect cell and seven of the defect's structures in HSE06, on the same lattice but without dispersion forces. The perfect cell's atoms hardly moved. The valence-band top is the perfect cell's highest level, moved by HSE06's step from its k-point to the true top, and the gap of 0.7 eV is HSE06's by our DFT code.", "At each structure's end our DFT code searched for a lower electronic state, with the net spin free. The atoms were held in that search, so it can miss a state that is lower only once they have moved. For the states that count it found none more than 0.03 eV lower.", "With r²SCAN+rVV10, VASP also relaxed the states that are stable or nearly so in a larger supercell, of 128 atoms whose images lie 17.4 Å apart, and corrected them likewise. That changed their energies by +0.04 eV at +4, +0.48 eV at +2, +0.35 eV at +1, +0.22 eV at 0, +0.07 eV at −1 and −0.01 eV at −2. In that cell they and the perfect crystal were last relaxed with four k-points in place of one, which by itself changed their energies by up to 0.02 eV, except that a state with a trapped or a widely spread carrier kept one, and takes that change from a state without it. HSE06 wasn't run in that cell, and its energies at those charges are given the same changes. Any other charge takes the change of the nearest one that was repeated.", "As the Fermi level rises through the gap, the defect's charge seems to go from +4 to −2. (+4/−2) isn't settled: at a charge of 0, a further hole may well be held like the one before it, but this method can't show by how much. The charge of +4 may not be stable at all, since the state at a charge of 0 may lie lower.", "Counting from the valence-band top, the study from r²SCAN+rVV10's energies, in the same gap, has (+4/−2) unsettled at 0.24 eV. Not all of that study's levels are settled.", "At a charge of −2, it has 6 Pb at 2.84 to 2.88 Å, where Se had 6 Pb at 3.07 Å. At a charge of +4, it has 3 Se at 2.40 Å and 3 Pb at 2.98 to 3.09 Å, where Se had 6 Pb at 3.07 Å (of which 3 Pb are now 5.17 to 5.21 Å away), and lies 2.6 Å off the site.", "The defect's own relaxation in HSE06 gained 0.03 eV at +4, 0.03 eV at +2, 0.02 eV at +1, 0.03 eV at 0, 0.01 eV at −1 and 0.01 eV at −2.", "These further numbers aren't settled. By HSE06's own states, at +4, +2, +1, 0, −1 and −2, (0/−1) lies 0.39 eV inside the valence band, and (+4/−2) lies 0.31 eV above the valence-band top."], "on DD-RSH-CAM": ["Our DFT code then relaxed the perfect cell and seven of the defect's structures in DD-RSH-CAM, on the same lattice but without dispersion forces. The perfect cell's atoms hardly moved. The valence-band top is the perfect cell's highest level, moved by DD-RSH-CAM's step from its k-point to the true top, and the gap of 0.5 eV is DD-RSH-CAM's by our DFT code. DD-RSH-CAM's share of exact exchange falls from 100% at short range to 6% at long range, which is the inverse of the crystal's electronic permittivity, and is half way between at 0.4 Å.", "At each structure's end our DFT code searched for a lower electronic state, with the net spin free. The atoms were held in that search, so it can miss a state that is lower only once they have moved. For the states that count it found none more than 0.03 eV lower.", "With r²SCAN+rVV10, VASP also relaxed the states that are stable or nearly so in a larger supercell, of 128 atoms whose images lie 17.4 Å apart, and corrected them likewise. That changed their energies by +0.04 eV at +4, +0.48 eV at +2, +0.35 eV at +1, +0.22 eV at 0, +0.07 eV at −1 and −0.01 eV at −2. In that cell they and the perfect crystal were last relaxed with four k-points in place of one, which by itself changed their energies by up to 0.02 eV, except that a state with a trapped or a widely spread carrier kept one, and takes that change from a state without it. DD-RSH-CAM wasn't run in that cell, and its energies at those charges are given the same changes. Any other charge takes the change of the nearest one that was repeated.", "As the Fermi level rises through the gap, the defect's charge seems to go from +4 to −2. (+4/−2) isn't settled: at a charge of 0, a further hole may well be held like the one before it, but this method can't show by how much. The charge of +4 may not be stable at all, since the state at a charge of 0 may lie lower.", "Counting from the valence-band top, the study from r²SCAN+rVV10's energies, in HSE06's gap of 0.7 eV, has (+4/−2) unsettled at 0.24 eV. Not all of that study's levels are settled.", "At a charge of −2, it has 6 Pb at 2.85 to 2.89 Å, where Se had 6 Pb at 3.07 Å. At a charge of +4, it has 3 Se at 2.41 Å and 3 Pb at 2.98 to 3.08 Å, where Se had 6 Pb at 3.07 Å (of which 3 Pb are now 5.15 to 5.19 Å away), and lies 2.6 Å off the site.", "The defect's own relaxation in DD-RSH-CAM gained 0.02 eV at +4, 0.01 eV at +2, 0.01 eV at +1, 0.02 eV at 0, 0.00 eV at −1 and 0.02 eV at −2.", "These further numbers aren't settled. By DD-RSH-CAM's own states, at +4, +2, +1, 0, −1 and −2, (0/−1) lies 0.56 eV inside the valence band, and (+4/−2) lies 0.18 eV above the valence-band top."]}, "run_times": ["HSE06 single point, with a search for lower states, in our DFT code (54 atoms): 208 s on 8 vCPUs (AMD EPYC).", "HSE06 relaxation, with a search for lower states, in our DFT code, 8 runs (54 atoms): 107 to 5,183 s each on 8 vCPUs (AMD EPYC, Intel Xeon).", "HSE06 band edges of the host in our DFT code (2 atoms): 6 s on 16 vCPUs (AMD EPYC).", "DD-RSH-CAM single point, with a search for lower states, in our DFT code (54 atoms): 393 s on 8 vCPUs (AMD EPYC).", "DD-RSH-CAM relaxation, with a search for lower states, in our DFT code, 8 runs (54 atoms): 129 to 1,506 s each on 8 vCPUs (AMD EPYC, Intel Xeon).", "DD-RSH-CAM band edges of the host in our DFT code (2 atoms): 6 s on 16 vCPUs (AMD EPYC).", "HSE06 single point of a reference in our DFT code, 2 runs (2 to 3 atoms): 7 to 17 s each on 8 vCPUs (AMD EPYC).", "r²SCAN+rVV10 single point, with a search for lower states, in our DFT code, 3 runs (54 atoms): 60 to 85 s each on 8 vCPUs (AMD EPYC, Intel Xeon).", "r²SCAN+rVV10 single point of a reference in our DFT code, 2 runs (2 to 3 atoms): 3 s each on 8 vCPUs (AMD EPYC)."]}